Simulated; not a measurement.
{"series": "Core levels after adsorption of the hydrides of Si, P, S and Cl on bare NiAl(110)", "what_changes": "the element", "about": "These values are gathered from the members' own records, and the series may have further members that aren't given here. A pair of members is compared in the methods that have both. The methods disagree on it if two put it in opposite orders, each by more than any stated margin, and it's otherwise too close to tell if one is within that margin. Signs are counted likewise. A percentage is null where the mean size is within the margin. Agreement between methods doesn't show that they're right.", "quantities": [{"quantity": "shift of the named atom's line from the free molecule's, in eV", "methods_and_checks": ["Plane-wave PAW DFT in VASP 6.6.1, as the difference of total energies with and without a core hole, corrected on a surface for the hole's periodic images. Each functional takes the same structure, which r²SCAN+rVV10 in our DFT code relaxed, mostly from a learned potential's proposal. Each element's binding energies are tied to one measured line, so the functionals' agreement on their size shows little, and it's their changes between members that test them. The runs have a frozen core, and on our test molecules r²SCAN's 2p shifts of Al, Si, P and S were on average 6 to 7% larger than all-electron PySCF's, by up to 0.6 eV, and some metals' were off by as large a share or more. A small shift whose initial- and final-state parts nearly cancel can be off by a larger one. A member with unlike atoms of an element gives the sort that its note names. Unless the quantity names an element, that atom can be of another element from one member to the next, as the one that binds comes first. Outside metals each face has its own zero, its vacuum level, so a change of binding energy between faces includes that of their potentials, and spectra wouldn't show it as it stands. Members can differ in their site and coverage, and their own records have the known errors."], "members": [{"member": "SiH4", "note": "2p3/2 of Si in SiH4, bonded to 4 H, and to 2 Ni of the surface; counted from free SiH4's Si bonded to 4 H; its own record has a doubt; its sort is unchecked against measurements", "r²SCAN": -2.12, "RPBE": -2.3, "PBEsol": -2.1}, {"member": "PH3", "note": "2p3/2 of P in PH3, bonded to 3 H, and to Ni of the surface; counted from free PH3's P bonded to 3 H; its sort is unchecked against measurements", "r²SCAN": -1.28, "RPBE": -1.53, "PBEsol": -1.37}, {"member": "H2S", "note": "2p3/2 of S in H2S, bonded to 2 H, and to Ni of the surface; counted from free H2S's S bonded to 2 H; its sort is unchecked against measurements", "r²SCAN": -1.36, "RPBE": -1.63, "PBEsol": -1.45}], "agreement": {"margin": 0.1, "all methods": {"on_each_member's_sign": {"agree": 3, "disagree": 0}, "on_each_pair's_order": {"agree": 2, "disagree": 0, "too_close_to_tell": 1}}, "RPBE against r²SCAN": {"on_each_member's_sign": {"agree": 3, "disagree": 0}, "on_each_pair's_order": {"agree": 2, "disagree": 0, "too_close_to_tell": 1}, "mean_difference": -0.233, "mean_absolute_difference_as_percent_of_the_mean_size": 14.7, "mean_absolute_difference_in_changes_between_members_as_percent_of_their_mean_size": 10.7}, "PBEsol against r²SCAN": {"on_each_member's_sign": {"agree": 3, "disagree": 0}, "on_each_pair's_order": {"agree": 2, "disagree": 0, "too_close_to_tell": 1}, "mean_difference": -0.0533, "mean_absolute_difference_as_percent_of_the_mean_size": 4.2, "mean_absolute_difference_in_changes_between_members_as_percent_of_their_mean_size": 13.1}}}, {"quantity": "shift from the substrate's own line, of a surface atom that the species has changed, in eV", "methods_and_checks": ["Plane-wave PAW DFT in VASP 6.6.1, as the difference of total energies with and without a core hole, corrected on a surface for the hole's periodic images. Each functional takes the same structure, which r²SCAN+rVV10 in our DFT code relaxed, mostly from a learned potential's proposal. Each element's binding energies are tied to one measured line, so the functionals' agreement on their size shows little, and it's their changes between members that test them. The runs have a frozen core, and on our test molecules r²SCAN's 2p shifts of Al, Si, P and S were on average 6 to 7% larger than all-electron PySCF's, by up to 0.6 eV, and some metals' were off by as large a share or more. A small shift whose initial- and final-state parts nearly cancel can be off by a larger one. A member with unlike atoms of an element gives the sort that its note names. Unless the quantity names an element, that atom can be of another element from one member to the next, as the one that binds comes first. Outside metals each face has its own zero, its vacuum level, so a change of binding energy between faces includes that of their potentials, and spectra wouldn't show it as it stands. Members can differ in their site and coverage, and their own records have the known errors."], "members": [{"member": "SiH4", "note": "2p3/2 of surface Ni bonded to H, 6 Al and 4 Ni, and to Si of the species; its own record has a doubt; its sort is unchecked against measurements", "r²SCAN": 0.51, "RPBE": 0.47, "PBEsol": 0.46}, {"member": "PH3", "note": "2p3/2 of surface Ni bonded to 6 Al and 4 Ni, and to P of the species; its sort is unchecked against measurements", "r²SCAN": 0.38, "RPBE": 0.33, "PBEsol": 0.31}, {"member": "H2S", "note": "2p3/2 of surface Ni bonded to 6 Al and 4 Ni, and to S of the species; its sort is unchecked against measurements", "r²SCAN": -0.09, "RPBE": -0.11, "PBEsol": -0.11}], "agreement": {"margin": 0.1, "all methods": {"on_each_member's_sign": {"agree": 2, "disagree": 0, "too_close_to_tell": 1}, "on_each_pair's_order": {"agree": 3, "disagree": 0}}, "RPBE against r²SCAN": {"on_each_member's_sign": {"agree": 2, "disagree": 0, "too_close_to_tell": 1}, "on_each_pair's_order": {"agree": 3, "disagree": 0}, "mean_difference": -0.0367, "mean_absolute_difference_as_percent_of_the_mean_size": 11.2, "mean_absolute_difference_in_changes_between_members_as_percent_of_their_mean_size": 5.0}, "PBEsol against r²SCAN": {"on_each_member's_sign": {"agree": 2, "disagree": 0, "too_close_to_tell": 1}, "on_each_pair's_order": {"agree": 3, "disagree": 0}, "mean_difference": -0.0467, "mean_absolute_difference_as_percent_of_the_mean_size": 14.3, "mean_absolute_difference_in_changes_between_members_as_percent_of_their_mean_size": 8.3}}}]}